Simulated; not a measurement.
{"material": "amorphous Zr₆₂Ba₃₈ oxide", "nominal_atomic_percent": {"Ba": 14.5, "O": 61.83, "Zr": 23.66}, "how_its_cells_were_made": "The learned potential PET-MAD-S 1.6 cooled 6 melts of about 101 atoms (starting temperature 4200 to 4400 K) at 92 to 97 K/ps, with its pressure corrected to DFT's, to 45% of their starting temperature, and then to 300 K in a few ps. VASP, in r²SCAN+rVV10 without spin, then relaxed each glass's atoms and volume at 0 K. Springs kept the hot anions from pairing. So fast a quench leaves more disorder than a real glass has, and the composition may really crystallise or unmix.", "cell": "Number 3 of 6. One cell's values scatter about the glass's.", "atoms_in_the_cell": {"Ba": 15, "O": 63, "Zr": 24}, "structure": {"method": "A learned potential's quench, last relaxed in r²SCAN+rVV10 by our DFT code.", "cubic_cell_side_angstrom": 11.995, "positions_angstrom": {"Ba": [[2.46, 4.33, 5.56], [2.72, 4.26, 1.14], [7.55, 0.61, 9.2], [3.8, 7.44, 10.85], [1.3, 0.87, 6.31], [10.0, 0.68, 4.81], [6.18, 7.27, 6.41], [9.77, 11.49, 0.69], [7.44, 8.67, 10.02], [9.04, 7.42, 3.79], [11.7, 6.72, 11.1], [6.8, 10.49, 4.31], [6.49, 3.65, 5.29], [5.66, 4.15, 10.09], [0.99, 9.7, 2.3]], "O": [[7.46, 0.3, 1.92], [2.73, 8.69, 4.0], [8.36, 9.07, 5.76], [10.65, 7.34, 6.0], [4.27, 6.67, 1.69], [5.32, 9.13, 0.3], [10.28, 0.65, 10.23], [0.5, 11.77, 11.85], [8.95, 3.03, 8.81], [6.22, 2.05, 7.36], [8.47, 5.26, 5.8], [11.32, 10.11, 6.94], [4.57, 11.13, 3.41], [5.42, 2.23, 3.06], [8.52, 7.22, 8.1], [9.42, 7.59, 11.64], [1.44, 8.7, 11.84], [5.21, 8.34, 8.69], [1.6, 7.4, 6.83], [1.97, 11.64, 3.98], [4.53, 5.74, 5.01], [4.86, 9.62, 6.08], [0.18, 5.17, 1.4], [2.97, 2.65, 7.42], [8.8, 2.74, 4.73], [6.54, 5.01, 7.77], [11.38, 2.71, 6.14], [2.53, 9.15, 9.17], [7.6, 10.9, 11.27], [0.55, 2.52, 1.09], [5.15, 11.5, 8.41], [11.48, 7.82, 2.92], [4.01, 0.64, 5.65], [10.19, 0.89, 7.45], [9.09, 10.2, 8.6], [11.36, 2.5, 3.39], [11.56, 7.69, 8.53], [8.33, 5.08, 10.23], [1.96, 2.38, 11.06], [3.29, 11.39, 10.85], [7.39, 9.39, 2.02], [2.82, 1.07, 1.64], [0.57, 1.73, 8.92], [7.59, 6.4, 1.97], [4.77, 2.88, 0.3], [0.11, 5.28, 5.21], [3.07, 4.84, 10.21], [5.65, 8.0, 3.63], [2.17, 5.78, 3.31], [2.21, 2.26, 3.97], [5.29, 0.39, 0.48], [9.41, 4.5, 0.57], [6.38, 6.69, 11.61], [10.31, 5.02, 3.3], [11.19, 3.49, 10.3], [2.38, 10.39, 6.79], [0.34, 10.49, 9.29], [4.14, 1.97, 9.63], [10.4, 4.75, 7.4], [10.22, 2.07, 0.4], [7.44, 2.38, 11.48], [11.48, 11.81, 2.73], [0.92, 4.52, 8.11]], "Zr": [[4.18, 9.83, 8.0], [4.53, 1.28, 7.59], [10.65, 11.39, 8.63], [0.17, 6.06, 3.28], [10.95, 2.82, 8.13], [0.88, 1.25, 2.66], [0.98, 9.08, 7.74], [6.43, 10.73, 0.79], [6.07, 7.7, 1.63], [11.98, 1.67, 11.15], [8.27, 6.12, 0.09], [2.21, 3.33, 9.21], [10.89, 3.6, 1.74], [10.12, 4.14, 5.19], [1.62, 10.37, 10.81], [9.69, 8.63, 7.13], [3.33, 10.35, 4.88], [8.44, 5.19, 8.05], [6.36, 1.9, 1.21], [0.0, 6.19, 7.11], [3.83, 1.05, 3.48], [3.62, 1.25, 11.54], [3.83, 6.99, 3.65], [9.21, 3.24, 10.89]]}}, "density": {"method": "The volume that VASP's r²SCAN+rVV10 gave after the learned potential's quench.", "known_error": "It was 4% from the measured density (root mean square) in 45 oxide glasses and dense films.", "g_per_cm3": 5.06}, "thermal_conductivity": {"method": "Calculated by the harmonic theory of Allen and Feldman, in r²SCAN+rVV10 without spin, by our plane-wave PAW DFT code. That relaxed the cell's atoms again at its volume, to 0.003 eV/Å, and found its force constants by perturbation theory, at 500 eV and Γ. They were interpolated to 4×4×4 wavevectors, with the long-ranged forces of the Born charges. A mode's diffusivity sums its couplings to the others by the heat flux, and we gave that sum's delta function a Gaussian's standard deviation of 0.92 meV, which is four spacings of the lower half of the modes. The modes have Bose–Einstein statistics, and the structure is frozen at every temperature. Anharmonicity, the long free paths of sound waves, any electrons' heat and a film's interfaces are left out.", "known_error": "It usually reads low, and it failed its check on films. For about 55 bulk oxide glasses at room temperature, it gave a median 0.8 of the measured value, and 0.65 to 1.1 for eight in ten. About a quarter of those were measured as diffusivities, which we multiplied by our own heat capacities. For 19 oxide and nitride films the median was 0.8 too, but that range was 0.5 to 1.6, and it predicted the changes between one laboratory's films no better than assuming none. In–Zn and In–Ga–Zn oxides read 0.45 to 0.75, and no oxide of Hf or Zr could be checked. Other temperatures are nearly unchecked, and the cold values can be much lower still, as Si₃N₄'s was at 100 K.", "at_300_k_w_per_m_k": 0.574, "along_x_y_and_z_at_300_k_w_per_m_k": [0.564, 0.581, 0.577], "by_temperature_w_per_m_k": {"100 K": 0.318, "150 K": 0.419, "200 K": 0.49, "250 K": 0.54, "300 K": 0.574, "400 K": 0.615, "500 K": 0.638, "600 K": 0.651}}, "dielectric_response": {"method": "Perturbation theory in r²SCAN+rVV10 by our DFT code, on a shifted 2×2×2 mesh, with the ions' part from the harmonic modes at Γ. One soft mode can dominate that part in a cell.", "known_error": "These weren't themselves checked against measurements. In 356 oxide cells both constants were a median 2% above those of a method in VASP, whose static constant erred by about 25% against measured oxides. That one was 1.6 to 1.8 times too high for five of nine films with much La or Zr, and only 0.4 to 0.6 of the four highest measured constants, those of Nb₂O₅, SrTa₂O₆, LaLuO₃ and a bismuth borate.", "electronic_dielectric_constant": 3.74, "static_dielectric_constant": 15.2, "mean_born_charges_e": {"Ba": 2.75, "O": -2.39, "Zr": 4.55}}, "run_times": ["r²SCAN+rVV10 relaxation, perturbation theory with a field and Allen–Feldman sums in our DFT code (102 atoms): 735 s on 16 vCPUs (AMD EPYC)."]}